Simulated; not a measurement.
{"formula": "Ba3Cu2Sc2O5S2", "space_group": "I4/mmm", "property": "electronic permittivity and Born charges", "method": {"name": "HSE06 perturbation theory, with the ions held, on the structure from r²SCAN", "program": "dft", "known_error": "In our tests of HSE06 on 19 crystals without moments, the electronic permittivity was typically 2% from the measured one, and at worst 35% too low."}, "notes": ["The indices and the reflectance, at normal incidence, hold well below the gap and above the vibrations, and the polarisability is by Clausius and Mossotti's relation. A single permittivity is a mean over directions, and the single index and the reflectance follow from the mean electronic permittivity. The principal indices are listed lowest first, and the birefringence is their spread.", "Tensors have x along a and y in the plane of a and b, and a Born tensor is that of the atom at its site's listed position, with a row for each direction of the field. An element's sites are numbered in the structure's order.", "The structure's stability wasn't tested in HSE06.", "The remaining notes are on the crystal's structure and ground state.", "r²SCAN puts Cu's and Ag's filled d levels too high, so such a compound's gap is typically 0.8 to 1.5 eV too narrow, and can close."], "caution": "Some of these results are doubtful; see the notes after them.", "values": {"electronic_permittivity": 4.94, "refractive_index": 2.22, "principal_refractive_indices": [2.167, 2.25, 2.25], "birefringence": 0.082, "reflectance_below_the_gap": 0.144, "electronic_polarisability_Å3_per_formula_unit": 31.6, "electronic_permittivity_tensor": [[5.06, 0, 0], [0, 5.06, 0], [0, 0, 4.7]], "born_charges_e": [{"site": "Ba1", "mean": 2.87, "tensor": [[2.69, 0, 0], [0, 2.69, 0], [0, 0, 3.22]]}, {"site": "Ba2", "mean": 2.75, "tensor": [[2.6, 0, 0], [0, 2.6, 0], [0, 0, 3.04]]}, {"site": "Cu", "mean": 0.87, "tensor": [[1.12, 0, 0], [0, 1.12, 0], [0, 0, 0.36]]}, {"site": "Sc", "mean": 4.02, "tensor": [[4.07, 0, 0], [0, 4.07, 0], [0, 0, 3.93]]}, {"site": "O1", "mean": -2.71, "tensor": [[-1.89, 0, 0], [0, -1.89, 0], [0, 0, -4.36]]}, {"site": "O2", "mean": -2.78, "tensor": [[-3.56, 0, 0], [0, -2.29, 0], [0, 0, -2.5]]}, {"site": "S", "mean": -2.15, "tensor": [[-2.34, 0, 0], [0, -2.34, 0], [0, 0, -1.76]]}]}, "structure": {"cell": {"a": 4.136, "c": 27.257}, "sites": [["Ba", "2a", 0, 0, 0], ["Ba", "4e", 0, 0, 0.1462], ["Cu", "4d", 0, 0.5, 0.25], ["Sc", "4e", 0, 0, 0.4272], ["O", "2b", 0, 0, 0.5], ["O", "8g", 0, 0.5, 0.0832], ["S", "4e", 0, 0, 0.2969]], "relaxed_in": "r²SCAN", "starting_structure": "a calculated one from the Open Quantum Materials Database"}, "ground_state": {"method": "r²SCAN", "program": "dft", "energy_above_hull_meV_per_atom": 27, "magnetic_order": "none"}, "notes_on_the_results": {"notes": ["Those differ slightly, which adds to the error of any difference between the runs, and can by itself fail a check.", "The field's k-mesh was a little too coarse. So HSE06's response is corrected by two thirds of the change that r²SCAN shows from that mesh to a converged one, since HSE06's electronic permittivity changed by about that share in our tests. Uncorrected, the mean electronic permittivity is 4.88."]}, "run_times": {"this_property": ["HSE06 single point (14 atoms, 25 k-points): 14 s on 16 vCPUs (Intel Xeon).", "HSE06 DFPT permittivity and Born charges with their ground state (14 atoms, 25 k-points): 12 min on 16 vCPUs (Intel Xeon).", "r²SCAN DFPT permittivity and Born charges with their ground state (14 atoms, 25 k-points): 2.7 min on 4 vCPUs (Intel Xeon).", "r²SCAN DFPT permittivity and Born charges with their ground state (14 atoms, 81 k-points, further k-points of its own for the field's response): 17 s on 16 vCPUs (AMD EPYC).", "Together these used 3.5 vCPU-hours."]}}